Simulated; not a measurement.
{"formula": "Cs4Au2Te", "space_group": "I-42d", "property": "orbital make-up of the electronic states", "method": {"name": "r²SCAN, with Löwdin's projections of the states", "program": "our DFT code", "known_error": "In our tests on 61 crystals, our DFT code and VASP agreed within 0.05 eV on a centre and 1 point on a share nine times in ten, but another choice of orbitals often changes a share by 10 to 60% of itself, and typically moves a centre by 0.1 eV, or by 0.3 for an early metal's d and 0.7 for a metal's p."}, "notes": ["Our DFT code projects the states on free atoms' orbitals, made orthogonal by Löwdin's method, and our own script averages over energy, so counts and shares are approximate.", "A shell's centre is the mean energy of the middle 80% of its filled states, over all its element's atoms, and its marks are the means around their 10% and 90% points. Its count includes its share of the bonds, so a formally empty shell has one too.", "Energies are from the valence-band top, and states are counted down to −12 eV, or −17 for Cs 5p, Te 5s and Te 5p. A shell may have gaps between its marks, so its centre is a mean and needn't be a level. Weight in a distant band can pull a mark far out, and the centre too.", "The shares of the highest filled and the lowest empty state are means over any states that are degenerate with them. Those within 0.3 eV can differ, since a flatter band nearby can outweigh that state.", "The empty d shell of Cs isn't projected on, so the other atoms' shares take in part of that weight.", "These states are calculated without spin–orbit coupling, which would split Au 5d, Cs 5p and Te 5p.", "The remaining notes are on the crystal's structure and ground state.", "In an intermetallic compound, boride, carbide or silicide of a transition metal, the gap in r²SCAN can be too wide as well as too narrow.", "With spin–orbit coupling a gap in r²SCAN is usually too narrow, so it needn't be nearer the real one than the gap without."], "caution": "Some of these results are doubtful; see the notes after them.", "values": {"filled_shells": {"Cs 5p": {"electrons_per_atom": 6.0, "centre_eV": -8.68, "lower_mark_eV": -9.1, "upper_mark_eV": -8.3}, "Au 5d": {"electrons_per_atom": 10.0, "centre_eV": -2.33, "lower_mark_eV": -2.4, "upper_mark_eV": -2.3}, "Te 5s": {"electrons_per_atom": 1.8, "centre_eV": -8.67, "lower_mark_eV": -9.5, "upper_mark_eV": -7.9}, "Te 5p": {"electrons_per_atom": 5.3, "centre_eV": -0.15, "lower_mark_eV": -0.3, "upper_mark_eV": 0.0}}, "shares_within_0.3_eV_of_the_valence_band_top_percent": {"Te 5p": 87, "the rest": 13}, "shares_within_0.3_eV_of_the_conduction_band_bottom_percent": {"Te 5p": 4, "Te 5s": 1, "the rest": 95}, "shares_of_the_highest_filled_state_percent": {"Te 5p": 90, "the rest": 9}, "shares_of_the_lowest_empty_state_percent": {"Te 5s": 2, "Te 5p": 1, "the rest": 96}}, "structure": {"cell": {"a": 10.996, "c": 11.013}, "sites": [["Cs", "16e", 0.0755, 0.1728, 0.2985], ["Au", "8d", 0.3788, 0.25, 0.125], ["Te", "4a", 0, 0, 0]], "relaxed_in": "r²SCAN", "starting_structure": "a calculated one from the Alexandria database"}, "ground_state": {"method": "r²SCAN", "program": "our DFT code", "energy_above_hull_meV_per_atom": 26, "magnetic_order": "none"}, "notes_on_the_results": {"notes": ["The highest energy at which Cs 5p holds most of the states is −7.91 eV, and the next band begins 5.45 eV above that.", "The rest of the states lies in shells that aren't named, such as most elements' outer s, or in no orbital, as between the atoms. At the conduction-band bottom it is so large that the named shells are a poor description. Most metals' empty p shells aren't projected on, so their neighbours' counts and shares take in part of that weight."]}, "run_times": {"this_property": ["Our DFT code, r²SCAN single point with density of states (14 atoms, 4×4×4 k-mesh, 7×7×7 k-mesh for the density of states): 78 s on 16 vCPUs (Intel Xeon)."]}}